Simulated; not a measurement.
{"formula": "Ti5Ga3", "space_group": "I4/mcm", "property": "phonon spectrum", "method": {"name": "harmonic phonons by finite displacements in r²SCAN", "program": "The DFT code for the forces and phonopy 4.13 for the interpolation, with our own scripts for the force constants and sums", "known_error": "Our tests against measurement had no spectrum whose electrons changed their state."}, "notes": ["Wavevectors q are in the reciprocal axes of the conventional cell. After ≡ comes the shortest equivalent one.", "The remaining notes are on the crystal's structure and ground state.", "r²SCAN can give a metal moments that are too large, or that the real one lacks, and can choose the wrong order."], "caution": "Some of these results are doubtful; see the notes after them.", "structure": {"cell": {"a": 10.221, "c": 4.963}, "sites": [["Ti", "4b", 0, 0.5, 0.25], ["Ti", "16k", 0.0783, 0.2233, 0], ["Ga", "4a", 0, 0, 0.25], ["Ga", "8h", 0.1633, 0.6633, 0]], "relaxed_in": "r²SCAN", "starting_structure": "a calculated one from the Materials Project"}, "values": {"has_imaginary_modes": null, "highest_frequency_cm-1": null, "mean_frequency_cm-1": null, "zero_point_energy_meV_per_atom": null, "vibrational_entropy_J_per_K_mol_atoms": null, "isochoric_heat_capacity_J_per_K_mol_atoms": null}, "ground_state": {"method": "r²SCAN", "program": "dft", "energy_above_hull_meV_per_atom": 0, "magnetic_order": "antiferromagnetic", "kind_of_order_is_decided_in_this_method": false}, "notes_on_the_results": {"notes": ["The spectrum isn't settled, since shifts of the atoms by about 0.003 Å changed the energy or the moments by more than harmonic forces allow.", "So the following numbers, which the forces give all the same, don't count as values. They may be far off, and show neither that the crystal is stable nor that it would distort. They were found by frozen waves at 10 distinct wavevectors, interpolated by phonopy from a superlattice that is at least 20 Å across. Its magnetic state has less symmetry than its space group, as has any distortion that comes with it, which can split modes, and where it makes two kinds of one named point, the softer is listed. The lowest mode is 282i cm⁻¹ at q = (1/2, 0, 1/2).", "At Γ the optical modes are at 105, 109, 125 (×2), 126, 129, 143, 150, 153, 155, 157, 160, 162, 167, 168, 176, 179, 192, 200, 202, 203, 204, 207, 208 (×2), 214, 217, 221, 222, 223, 224, 225, 239, 243, 248, 249, 252, 255, 256, 260, 268, 269, 274, 293 and 309 cm⁻¹. The whole spectrum's top is 310 cm⁻¹.", "On the zone's boundary, where a wave doubles the cell, the lowest mode at each point is 282i cm⁻¹ at q = (1/2, 0, 1/2), 65 cm⁻¹ at q = (1/2, 1/2, 0) and 68 cm⁻¹ at q = (0, 0, 1) ≡ (1, 0, 0).", "With every imaginary mode, which is 0.8% of all, taken as a real one of the same size, the sums over the zone give a mean frequency of 192 cm⁻¹, a zero-point energy of 35.7 meV per atom, and at 298 K an entropy of 29.2 and a heat capacity of 23.1 J/(K·mol of atoms).", "The remaining notes are on the crystal's structure and ground state.", "Learned potentials relaxed some other structures of this formula and put them higher, and DFT didn't calculate them, so one may still be lower.", "The magnetic order is undecided, since the lowest states are too close to rank with confidence.", "In its magnetic order, a distortion shifts atoms by up to 0.01 Å, which is averaged out in the structure that is given."]}, "run_times": {"this_property": ["r²SCAN single point, 65 runs (spin-polarised): from 50 s (32 atoms, 96 k-points) to 10 min (64 atoms, 48 k-points) on 16 vCPUs (AMD EPYC), summing to 5.2 h.", "r²SCAN single point, 59 runs (spin-polarised): from 4.5 min (96 atoms, 32 k-points) to 60 min (192 atoms, 16 k-points) on 32 vCPUs, summing to 19 h.", "phonopy, phonon spectrum and thermal properties from given force constants (16 atoms): 3 s on 4 vCPUs (Intel Xeon).", "Together these used 693 vCPU-hours."]}}